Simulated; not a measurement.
{"formula": "CeNiC2", "space_group": "Amm2", "property": "relaxed structure and ground state", "method": {"name": "PBEsol", "program": "dft", "in_general": "The crystal is relaxed with density functional theory in a plane-wave PAW code, using PBEsol, a GGA functional, with spin. DFT starts from a learned potential's guess (PET-MAD or PET-OMat) where that lies near the starting structure, and from the starting structure too where the guess goes far. A few collinear magnetic orders are tried wherever a moment survives, and the relaxation keeps the starting symmetry unless such an order lowers it. All this is at 0 K, for perfectly ordered crystals, without zero-point energy, spin–orbit coupling, a Hubbard U or long-range dispersion forces."}, "notes": ["Ce's 4f electrons are in the valence. Functionals often place such levels poorly, and we haven't tested PBEsol on them."], "values": {"volume_Å3_per_atom": 12.55, "density_g_per_cm3": 7.37, "formation_energy_eV_per_atom": -0.252, "band_gap_eV": 0.0, "magnetic_order": "none"}, "structure": {"cell": {"a": 3.776, "b": 4.499, "c": 5.907}, "sites": [["Ce", "2a", 0, 0, 0], ["Ni", "2b", 0.5, 0, 0.3981], ["C", "4e", 0.5, 0.1551, 0.7087]], "relaxed_in": "PBEsol", "starting_structure": "a calculated one from the Materials Project", "before_relaxation": {"space_group": "Amm2", "cell": {"a": 3.863, "b": 4.509, "c": 6.059}, "sites": [["Ce", "2a", 0, 0, 0], ["Ni", "2b", 0.5, 0, 0.3945], ["C", "4e", 0.5, 0.1526, 0.7037]]}}, "notes_on_the_results": {"notes": ["Relaxed CeNiC₂: space group Amm2, 4 atoms in the primitive cell, 12.55 Å³ per atom, 7.37 g/cm³", "Neighbours: Ce has 8 C (4 at 2.65 and 4 at 2.74 Å) and 6 Ni (4 at 3.00 and 2 at 3.02 Å). Ni has 4 C (2 at 1.91 and 2 at 1.96 Å) and 6 Ce (4 at 3.00 and 2 at 3.02 Å). C has 1 C at 1.40 Å, 2 Ni at 1.91 and 1.96 Å and 4 Ce (2 at 2.65 and 2 at 2.74 Å). The shortest Ce–Ce distance is 3.71 Å and Ni–Ni 3.71 Å.", "Formation energy: −0.252 eV per atom, from fcc Ce (space group Fm-3m), ferromagnetic fcc Ni (space group Fm-3m) and graphite (space group P6_3/mmc).", "Magnetism: no moments. No lower state came from starting with parallel or opposed spins. The first, coarse run had moments, which died in the relaxation.", "Band gap (PBEsol): none, so it is a metal. The density of states at the Fermi level, averaged over about 0.1 eV, is 1.31 per eV per atom."]}, "run_times": {"this_calculation": ["PBEsol single point, 12 runs: from 3 s (4 atoms, 640 k-points, light settings) to 1.7 min (8 atoms, 300 k-points, spin-polarised, light settings) on 4 vCPUs (AMD EPYC), summing to 4.4 min.", "PBEsol relaxation, 2 runs (4 atoms, 672 k-points, spin-polarised, 6 steps): 1.8 min each on 4 vCPUs (AMD EPYC).", "PBEsol relaxation (4 atoms, 4,050 k-points, 6 steps): 2.4 min on 16 vCPUs (Intel Xeon).", "PBEsol single point with band energies (4 atoms, 972 k-points, bands at 662 k-points): 17 s on 4 vCPUs (AMD EPYC).", "Together these used 72 vCPU-minutes."]}}